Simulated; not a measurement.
{"formula": "RbKGa2F8", "space_group": "I-4", "property": "effective masses", "method": {"name": "r²SCAN without spin–orbit coupling or phonons, as the bare bands' conductivity masses, averaged over each edge's carriers at 300 K", "program": "The DFT code and BoltzTraP2 26.3.1", "known_error": "We have no test on bands as narrow as its holes', whose masses depend strongly on the functional, and whose real carriers often hop as small polarons, while in our tests the electrons' masses of 12 semiconductors were 8% off HSE06's."}, "notes": ["A carrier's mass is the harmonic mean over directions.", "The distance to the next band is the least at one k-point, among the states within 0.1 eV of the edge.", "A density-of-states mass gives the effective density of states at 300 K, and can lie under the conductivity mass where a band isn't parabolic.", "Values are capped at 50 mₑ. A heavier mass is only rough, and the interpolation's noise can make it far too light.", "The remaining notes are on the crystal's structure and ground state.", "The gap of a halide in r²SCAN is typically 25 to 35% too narrow, by our tests."], "structure": {"cell": {"a": 5.731, "c": 12.083}, "sites": [["Rb", "2a", 0, 0, 0], ["K", "2c", 0, 0.5, 0.25], ["Ga", "2b", 0, 0, 0.5], ["Ga", "2d", 0, 0.5, 0.75], ["F", "8g", 0.1377, 0.2181, 0.4173], ["F", "8g", 0.1559, 0.7093, 0.8302]], "relaxed_in": "r²SCAN", "starting_structure": "a calculated one from the Alexandria database"}, "values": {"electron_mass_mₑ": 0.64, "electron_masses_by_direction_mₑ": {"in the ab plane": 0.65, "along c": 0.63}, "electron_density_of_states_mass_mₑ": 0.63, "effective_density_of_conduction_states_at_300_K_per_cm3": 1.3e+19, "conduction_bottom_at": "Γ", "distance_to_the_next_conduction_band_eV": 2.63, "hole_mass_mₑ": 46, "hole_masses_by_direction_mₑ": {"in the ab plane": 44, "along c": "over 50"}, "hole_density_of_states_mass_mₑ": 31, "effective_density_of_valence_states_at_300_K_per_cm3": 4.4e+21, "valence_top_at": "Γ", "distance_to_the_next_valence_band_eV": 0.0}, "ground_state": {"method": "r²SCAN", "program": "dft", "energy_above_hull_meV_per_atom": 64, "magnetic_order": "none"}, "notes_on_the_results": {"notes": ["Holes, whose edge lies at Γ: 43.5 mₑ in the ab plane and 53 along c, with a harmonic mean of 46.2. Their density-of-states mass, with all bands and valleys, is 31.4 mₑ. At the edge's own wavevector, the next band lies 0.02 eV lower. Among the states within 0.1 eV of the edge, that vertical distance falls to zero."]}, "run_times": {"this_property": ["r²SCAN single point with band energies, 2 runs (12 atoms, 4×4×4 k-mesh): 25 s (bands at 39 k-points) and 29 s (bands at 75 k-points) on 4 vCPUs (Intel Xeon).", "r²SCAN single point with band energies, 3 runs (12 atoms, 4×4×4 k-mesh): from 12 s to 27 s (both of those: bands at 320 k-points) on 16 vCPUs (Intel Xeon), summing to 53 s.", "BoltzTraP2, band interpolation and Boltzmann transport (12 atoms, 11 bands, 246 irreducible k-points): 9 s on 4 vCPUs (AMD EPYC).", "Together these used 18 vCPU-minutes."]}}